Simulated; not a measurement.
{"material": "HfRh on F-terminated diamond(111)", "family": "contacts to diamond", "design": {"semiconductor": "diamond", "face": "(111)", "contact": "HfRh", "termination": "F"}, "name": "HfRh on F-terminated diamond(111)", "semiconductor": "diamond", "semiconductor_face": "(111)", "contact": "HfRh", "contact_structure": "relaxed from COD 1522742", "contact_space_group": "Pm-3m", "spin": "none, so any magnetic order is left out", "terminating_element": "F", "segregated_element": null, "method": "Periodic cells of alternating semiconductor and contact, each with two interfaces and its own orientation of the contact, which takes the strain. The learned potential PET-MAD chose each cell's endings and arrangement. Our DFT code then relaxed all but the semiconductor's middle in r²SCAN (PAW, 480 eV). A barrier joins r²SCAN's Fermi level to the bulk's HSE06 band edges through the electrostatic potential in that middle, with spin–orbit coupling in the valence edge. It and the interface energy are means of the cell's two interfaces. The interface energy is against the bulk semiconductor and the strained contact, whose strain energy is the learned potential's, at the chemical potentials given, which are in the middle of any range that is left free, and against the pure element for any added atoms. That with no reservoir has each cell at the potentials that favour it least, of those that the two crystals allow. A relaxation has settled once its forces are under 0.12 eV/Å and the next step promises under 0.03 eV, or once they are under 0.35 eV/Å and two steps have gained under 0.03 eV.", "check_against_measurements": {"summary": "This method failed its comparison with measurements on such contacts. Against published hole barriers of 38 contacts on bare or terminated diamond, it was 0.62 eV off (root mean square), and 0.31 eV too high on average. The difference between two contacts or terminations was 0.66 eV off, which ties with the 0.67 eV of predicting none. Compounds and interface energies are unchecked. That comparison came before terminated faces were made to keep their order, and a rerun of most of those cases was no better. The calculated gap is 5.30 eV, against a measured 5.47 (as quoted by Baumann and Nemanich, Journal of Applied Physics 83, 2072, 1998). So these values are this method's, and aren't known to be a real contact's.", "properties": {}}, "notes": ["the interface energy includes the added atoms' binding, against their own gas or crystal, so it can be negative", "every interface is clean and at 0 K; the search lets the outer 3 to 4 Å of each crystal mix, which for a reactive metal can take up most or all of the contact, as that may be only 11 Å thick", "the search is short and can miss the lowest arrangement, and the barriers have no image lowering or band bending", "the k-mesh is shifted to leave out the zone's centre, so states at a band's very edge aren't sampled; a negative barrier means that the Fermi level lies in the band, and its size is rough", "VASP supplied the band edges' small steps from the k-mesh to the true extrema, and the spin–orbit shift", "each face has one terminating atom for each of its outer atoms, and the search favoured arrangements that keep that layer on it under the contact"], "caution": "Some of these results are doubtful; see the notes after them.", "electron_barrier_eV": 0.45, "hole_barrier_eV": 4.84, "hse06_band_gap_eV": 5.3, "interface_energy_J_per_m2": -4.26, "interface_energy_with_no_reservoir_J_per_m2": -4.11, "values_are": "means over the cells", "cells_without_a_result": 0, "barrier_standard_error_eV": 0.13, "barrier_standard_error_is": "from the 0.23 eV by which such a contact's cells usually scatter", "chemical_potentials_against_the_elements_eV": {"C": 0.0, "Hf": -0.87, "Rh": -0.87}, "cells": [{"contact_face": "(110)", "contact_strains_percent": [3.2, -5.2], "area_angstrom2": 43.9, "formula": "C144F16Hf18Rh18", "electron_barrier_eV": 0.54, "hole_barrier_eV": 4.76, "interface_energy_J_per_m2": -4.31, "k_mesh": [6, 4, 1], "largest_force_eV_per_angstrom": 0.23, "relaxation_settled": false, "thickest_mixed_layer_angstrom": 0.0, "contact_atoms": 36, "contact_atoms_over_3.6_angstrom_from_the_semiconductors": 36, "structure_from_the_learned_potential": {"lattice_angstrom": [[0.0, 4.361, 0.0], [-10.071, 0.0, 0.0], [2.074, -0.0, 36.419]], "species": ["Hf", "Hf", "Hf", "Rh", "Rh", "Rh", "Rh", "Rh", "Rh", "Hf", "Hf", "Hf", "F", "F", "F", "F", "F", "F", "F", "F", "C", "C", "C", "C", "C", "C", "C", "C", "C", "C", "C", "C", "C", "C", "C", "C", "C", "C", "C", "C", "C", "C", "C", "C", "C", "C", "C", "C", "C", "C", "C", "C", "C", "C", "C", "C", "C", "C", "C", "C", "C", "C", "C", "C", "C", "C", "C", "C", "C", "C", "C", "C", "C", "C", "C", "C", "C", "C", "C", "C", "C", "C", "C", "C", "C", "C", "C", "C", "C", "C", "C", "C", "C", "C", "C", "C", "C", "C", "C", "C", "C", "C", "C", "C", "C", "C", "C", "C", "C", "C", "C", "C", "C", "C", "C", "C", "C", "C", "C", "C", "C", "C", "C", "C", "C", "C", "C", "C", "C", "C", "C", "C", "C", "C", "C", "C", "C", "C", "C", "C", "C", "C", "C", "C", "C", "C", "C", "C", "C", "C", "C", "C", "C", "C", "C", "C", "C", "C", "C", "C", "C", "C", "C", "C", "F", "F", "F", "F", "F", "F", "F", "F", "Hf", "Hf", "Hf", "Rh", "Rh", "Rh", "Rh", "Rh", "Hf", "Rh", "Hf", "Hf", "Hf", "Rh", "Hf", "Rh", "Hf", "Rh", "Hf", "Rh", "Hf", "Rh", "Hf", "Rh"], "cartesian_positions_angstrom": [[-2.939, 0.74, -14.682], [-9.646, 0.74, -14.684], [-6.294, 0.739, -14.658], [-4.618, 2.92, -14.716], [-7.979, 2.92, -14.717], [-1.259, 2.921, -14.711], [-1.252, 0.744, -12.698], [-4.613, 0.743, -12.691], [-7.966, 0.742, -12.69], [-2.925, 2.917, -12.215], [-9.654, 2.917, -12.216], [-6.29, 2.915, -12.135], [-2.527, 2.902, -9.882], [-10.071, 2.915, -9.886], [-7.557, 2.904, -9.864], [-5.038, 2.906, -9.863], [-8.833, 0.727, -9.844], [-3.784, 0.736, -9.845], [-6.279, 0.73, -9.85], [-1.247, 0.742, -9.84], [-8.818, 0.727, -8.449], [-1.265, 0.732, -8.451], [-3.785, 0.733, -8.451], [-6.299, 0.732, -8.45], [-2.53, 2.906, -8.437], [-7.55, 2.902, -8.44], [-0.002, 2.913, -8.442], [-5.048, 2.91, -8.442], [-8.81, 3.634, -7.976], [-3.788, 3.639, -7.974], [-1.266, 3.639, -7.977], [-0.004, 1.456, -7.971], [-7.558, 1.449, -7.961], [-6.3, 3.64, -7.97], [-5.042, 1.457, -7.968], [-2.524, 1.451, -7.965], [-8.815, 3.632, -6.418], [-7.556, 1.454, -6.409], [-3.78, 3.633, -6.412], [-0.001, 1.456, -6.414], [-5.039, 1.456, -6.418], [-6.296, 3.631, -6.416], [-1.262, 3.632, -6.415], [-2.52, 1.455, -6.411], [-0.002, 4.362, -5.907], [-5.041, 0.002, -5.905], [-7.555, -0.002, -5.905], [-3.781, 2.179, -5.902], [-8.815, 2.182, -5.9], [-2.52, 4.36, -5.904], [-6.296, 2.18, -5.902], [-1.26, 2.182, -5.903], [-5.037, -0.001, -4.367], [-0.002, 4.361, -4.366], [-8.814, 2.183, -4.362], [-3.777, 2.182, -4.365], [-6.296, 2.181, -4.366], [-1.259, 2.18, -4.364], [-7.555, 4.362, -4.367], [-2.519, -0.001, -4.364], [-3.78, 0.726, -3.856], [-5.036, 2.907, -3.856], [-1.261, 0.727, -3.856], [-2.518, 2.906, -3.855], [-8.814, 0.729, -3.856], [-0.003, 2.908, -3.856], [-6.295, 0.727, -3.856], [-7.555, 2.909, -3.854], [-3.777, 0.727, -2.313], [-5.036, 2.907, -2.313], [-1.259, 0.727, -2.313], [-2.518, 2.907, -2.313], [-8.812, 0.727, -2.313], [0.0, 2.907, -2.313], [-6.294, 0.727, -2.313], [-7.553, 2.907, -2.313], [-2.518, 1.454, -1.799], [-3.777, 3.634, -1.799], [0.0, 1.454, -1.799], [-1.259, 3.634, -1.799], [-7.553, 1.454, -1.799], [-8.812, 3.634, -1.799], [-5.036, 1.454, -1.799], [-6.294, 3.634, -1.799], [-2.518, 1.454, -0.257], [-3.777, 3.634, -0.257], [0.0, 1.454, -0.257], [-1.259, 3.634, -0.257], [-7.553, 1.454, -0.257], [-8.812, 3.634, -0.257], [-5.036, 1.454, -0.257], [-6.294, 3.634, -0.257], [-1.259, 2.18, 0.257], [-2.518, 4.361, 0.257], [-8.812, 2.18, 0.257], [0.0, 4.361, 0.257], [-6.294, 2.18, 0.257], [-7.553, 4.361, 0.257], [-3.777, 2.18, 0.257], [-5.036, 4.361, 0.257], [-1.259, 2.18, 1.799], [-2.518, 4.361, 1.799], [-8.812, 2.18, 1.799], [0.0, 4.361, 1.799], [-6.294, 2.18, 1.799], [-7.553, 4.361, 1.799], [-3.777, 2.18, 1.799], [-5.036, 4.361, 1.799], [0.0, 2.907, 2.313], [-1.259, 0.727, 2.313], [-7.553, 2.907, 2.313], [-8.812, 0.727, 2.313], [-5.036, 2.907, 2.313], [-6.294, 0.727, 2.313], [-2.518, 2.907, 2.313], [-3.777, 0.727, 2.313], [0.001, 2.907, 3.856], [-1.26, 0.727, 3.854], [-7.554, 2.909, 3.855], [-8.812, 0.727, 3.854], [-5.037, 2.909, 3.857], [-6.294, 0.728, 3.855], [-2.519, 2.909, 3.856], [-3.778, 0.729, 3.855], [-5.035, 1.454, 4.368], [-8.813, 3.636, 4.366], [-2.518, 1.455, 4.367], [-1.258, 3.634, 4.368], [-3.776, 3.636, 4.368], [-10.07, 1.453, 4.365], [-7.554, 1.454, 4.366], [-6.295, 3.635, 4.368], [-8.814, 3.635, 5.906], [-5.037, 1.455, 5.904], [-3.777, 3.635, 5.909], [-2.516, 1.451, 5.906], [-10.069, 1.454, 5.905], [-7.554, 1.453, 5.905], [-1.26, 3.633, 5.91], [-6.295, 3.634, 5.906], [-7.554, 4.36, 6.42], [-6.296, 2.178, 6.419], [-1.258, 2.178, 6.421], [-5.034, 4.363, 6.418], [-10.073, 4.362, 6.416], [-3.777, 2.179, 6.412], [-8.811, 2.181, 6.412], [-2.517, 4.362, 6.421], [-7.552, 4.359, 7.972], [-6.294, 2.18, 7.972], [-8.808, 2.183, 7.964], [-3.776, 2.181, 7.968], [-1.258, 2.177, 7.975], [-5.035, 4.359, 7.976], [-10.069, 4.359, 7.976], [-2.516, 4.357, 7.984], [-8.806, 0.726, 8.443], [-6.297, 0.725, 8.444], [-1.254, 0.724, 8.448], [-7.55, 2.907, 8.453], [-2.515, 2.904, 8.453], [-5.035, 2.906, 8.451], [-3.778, 0.727, 8.445], [-10.071, 2.903, 8.45], [-2.508, 2.903, 9.843], [-5.046, 2.905, 9.845], [-7.537, 2.9, 9.852], [-10.075, 2.899, 9.843], [-6.294, 0.726, 9.868], [-8.813, 0.73, 9.869], [-1.257, 0.727, 9.893], [-3.774, 0.729, 9.892], [-7.578, 0.727, 12.123], [-4.211, 0.728, 12.214], [-0.868, 0.728, 12.214], [-2.532, 2.906, 12.698], [-5.896, 2.902, 12.69], [-9.244, 2.903, 12.692], [-2.546, 0.728, 14.711], [-5.889, 0.726, 14.722], [-7.572, 2.91, 14.659], [-9.26, 0.727, 14.724], [-4.219, 2.91, 14.683], [-0.856, 2.911, 14.685], [-4.216, 0.734, 17.031], [-2.534, 2.915, 17.094], [-7.57, 0.734, 17.02], [-5.898, 2.915, 17.09], [-0.857, 0.734, 17.03], [-9.241, 2.915, 17.086], [-4.216, 2.918, 19.404], [-2.541, 0.738, 19.336], [-7.57, 2.918, 19.393], [-5.886, 0.738, 19.329], [-0.858, 2.918, 19.396], [-9.249, 0.738, 19.327]]}, "structure_relaxed_in_r2scan": {"lattice_angstrom": [[0.0, 4.361, 0.0], [-10.071, 0.0, 0.0], [2.067, -0.011, 38.611]], "species": ["Hf", "Hf", "Hf", "Rh", "Rh", "Rh", "Rh", "Rh", "Rh", "Hf", "Hf", "Hf", "F", "F", "F", "F", "F", "F", "F", "F", "C", "C", "C", "C", "C", "C", "C", "C", "C", "C", "C", "C", "C", "C", "C", "C", "C", "C", "C", "C", "C", "C", "C", "C", "C", "C", "C", "C", "C", "C", "C", "C", "C", "C", "C", "C", "C", "C", "C", "C", "C", "C", "C", "C", "C", "C", "C", "C", "C", "C", "C", "C", "C", "C", "C", "C", "C", "C", "C", "C", "C", "C", "C", "C", "C", "C", "C", "C", "C", "C", "C", "C", "C", "C", "C", "C", "C", "C", "C", "C", "C", "C", "C", "C", "C", "C", "C", "C", "C", "C", "C", "C", "C", "C", "C", "C", "C", "C", "C", "C", "C", "C", "C", "C", "C", "C", "C", "C", "C", "C", "C", "C", "C", "C", "C", "C", "C", "C", "C", "C", "C", "C", "C", "C", "C", "C", "C", "C", "C", "C", "C", "C", "C", "C", "C", "C", "C", "C", "C", "C", "C", "C", "C", "C", "F", "F", "F", "F", "F", "F", "F", "F", "Hf", "Hf", "Hf", "Rh", "Rh", "Rh", "Rh", "Rh", "Hf", "Rh", "Hf", "Hf", "Hf", "Rh", "Hf", "Rh", "Hf", "Rh", "Hf", "Rh", "Hf", "Rh", "Hf", "Rh"], "cartesian_positions_angstrom": [[-2.925, 0.738, -15.962], [-9.641, 0.738, -15.959], [-6.283, 0.738, -15.961], [-4.607, 2.918, -15.969], [-7.959, 2.918, -15.966], [-1.248, 2.919, -15.962], [-1.248, 0.739, -13.879], [-4.604, 0.738, -13.885], [-7.962, 0.738, -13.884], [-2.926, 2.918, -13.556], [-9.64, 2.919, -13.556], [-6.284, 2.919, -13.56], [-2.514, 2.914, -9.835], [-10.071, 2.918, -9.843], [-7.551, 2.9, -9.829], [-5.046, 2.903, -9.834], [-8.816, 0.732, -9.834], [-3.767, 0.723, -9.831], [-6.289, 0.732, -9.832], [-1.254, 0.714, -9.834], [-8.814, 0.728, -8.474], [-1.261, 0.722, -8.473], [-3.78, 0.728, -8.473], [-6.295, 0.726, -8.473], [-2.518, 2.906, -8.472], [-7.548, 2.905, -8.467], [0.0, 2.904, -8.479], [-5.037, 2.91, -8.474], [-8.812, 3.634, -7.975], [-3.778, 3.634, -7.971], [-1.257, 3.63, -7.969], [-0.004, 1.451, -7.971], [-7.553, 1.451, -7.97], [-6.292, 3.638, -7.967], [-5.039, 1.455, -7.975], [-2.52, 1.451, -7.972], [-8.813, 3.632, -6.425], [-7.552, 1.453, -6.422], [-3.774, 3.632, -6.423], [-0.002, 1.453, -6.422], [-5.034, 1.453, -6.427], [-6.294, 3.63, -6.422], [-1.26, 3.633, -6.424], [-2.512, 1.451, -6.424], [-0.003, 4.358, -5.912], [-5.035, -0.002, -5.914], [-7.552, -0.002, -5.91], [-3.773, 2.178, -5.915], [-8.813, 2.179, -5.912], [-2.516, 4.358, -5.912], [-6.293, 2.178, -5.911], [-1.259, 2.184, -5.911], [-5.034, 0.0, -4.371], [0.001, 4.361, -4.369], [-8.813, 2.176, -4.37], [-3.774, 2.177, -4.371], [-6.293, 2.181, -4.371], [-1.258, 2.178, -4.371], [-7.553, 4.361, -4.366], [-2.517, -0.001, -4.37], [-3.775, 0.724, -3.854], [-5.033, 2.906, -3.857], [-1.259, 0.727, -3.855], [-2.515, 2.906, -3.856], [-8.813, 0.725, -3.852], [-0.0, 2.906, -3.856], [-6.293, 0.729, -3.856], [-7.555, 2.904, -3.856], [-3.777, 0.727, -2.313], [-5.036, 2.907, -2.313], [-1.259, 0.727, -2.313], [-2.518, 2.907, -2.313], [-8.812, 0.727, -2.313], [0.0, 2.907, -2.313], [-6.294, 0.727, -2.313], [-7.553, 2.907, -2.313], [-2.518, 1.454, -1.799], [-3.777, 3.634, -1.799], [0.0, 1.454, -1.799], [-1.259, 3.634, -1.799], [-7.553, 1.454, -1.799], [-8.812, 3.634, -1.799], [-5.036, 1.454, -1.799], [-6.294, 3.634, -1.799], [-2.518, 1.454, -0.257], [-3.777, 3.634, -0.257], [0.0, 1.454, -0.257], [-1.259, 3.634, -0.257], [-7.553, 1.454, -0.257], [-8.812, 3.634, -0.257], [-5.036, 1.454, -0.257], [-6.294, 3.634, -0.257], [-1.259, 2.18, 0.257], [-2.518, 4.361, 0.257], [-8.812, 2.18, 0.257], [0.0, 4.361, 0.257], [-6.294, 2.18, 0.257], [-7.553, 4.361, 0.257], [-3.777, 2.18, 0.257], [-5.036, 4.361, 0.257], [-1.259, 2.18, 1.799], [-2.518, 4.361, 1.799], [-8.812, 2.18, 1.799], [0.0, 4.361, 1.799], [-6.294, 2.18, 1.799], [-7.553, 4.361, 1.799], [-3.777, 2.18, 1.799], [-5.036, 4.361, 1.799], [0.0, 2.907, 2.313], [-1.259, 0.727, 2.313], [-7.553, 2.907, 2.313], [-8.812, 0.727, 2.313], [-5.036, 2.907, 2.313], [-6.294, 0.727, 2.313], [-2.518, 2.907, 2.313], [-3.777, 0.727, 2.313], [-0.003, 2.908, 3.856], [-1.258, 0.725, 3.856], [-7.552, 2.91, 3.856], [-8.813, 0.728, 3.856], [-5.034, 2.908, 3.857], [-6.295, 0.727, 3.855], [-2.517, 2.906, 3.858], [-3.776, 0.726, 3.854], [-5.034, 1.453, 4.372], [-8.814, 3.635, 4.372], [-2.518, 1.451, 4.373], [-1.259, 3.634, 4.377], [-3.776, 3.635, 4.375], [-10.073, 1.454, 4.374], [-7.553, 1.456, 4.372], [-6.293, 3.636, 4.372], [-8.816, 3.631, 5.917], [-5.034, 1.455, 5.917], [-3.773, 3.635, 5.918], [-2.516, 1.451, 5.918], [-10.072, 1.454, 5.917], [-7.556, 1.457, 5.914], [-1.262, 3.635, 5.918], [-6.294, 3.634, 5.914], [-7.554, 4.362, 6.428], [-6.295, 2.181, 6.425], [-1.259, 2.182, 6.43], [-5.034, 4.36, 6.426], [-10.076, 4.361, 6.43], [-3.774, 2.181, 6.432], [-8.814, 2.179, 6.428], [-2.517, 4.36, 6.433], [-7.554, 4.362, 7.978], [-6.299, 2.181, 7.97], [-8.812, 2.181, 7.971], [-3.777, 2.178, 7.983], [-1.259, 2.179, 7.979], [-5.034, 4.361, 7.974], [-10.068, 4.364, 7.977], [-2.517, 4.361, 7.979], [-8.812, 0.731, 8.478], [-6.293, 0.73, 8.474], [-1.259, 0.725, 8.48], [-7.556, 2.906, 8.475], [-2.517, 2.907, 8.483], [-5.04, 2.907, 8.478], [-3.776, 0.723, 8.482], [-10.069, 2.909, 8.476], [-2.511, 2.91, 9.847], [-5.031, 2.9, 9.843], [-7.554, 2.915, 9.839], [-10.073, 2.902, 9.84], [-6.297, 0.739, 9.841], [-8.811, 0.737, 9.843], [-1.264, 0.726, 9.851], [-3.786, 0.72, 9.851], [-7.572, 0.727, 13.342], [-4.215, 0.726, 13.343], [-0.859, 0.726, 13.342], [-2.537, 2.906, 13.665], [-5.892, 2.907, 13.663], [-9.253, 2.907, 13.663], [-2.535, 0.726, 15.745], [-5.896, 0.726, 15.745], [-7.572, 2.907, 15.741], [-9.249, 0.726, 15.745], [-4.215, 2.907, 15.744], [-0.858, 2.907, 15.745], [-4.216, 0.726, 18.053], [-2.537, 2.907, 18.064], [-7.572, 0.726, 18.055], [-5.897, 2.907, 18.064], [-0.858, 0.726, 18.055], [-9.247, 2.907, 18.062], [-4.216, 2.907, 20.338], [-2.539, 0.726, 20.332], [-7.573, 2.907, 20.342], [-5.893, 0.726, 20.333], [-0.858, 2.907, 20.34], [-9.25, 0.727, 20.332]]}}, {"contact_face": "(110)", "contact_strains_percent": [-3.3, -5.2], "area_angstrom2": 54.9, "formula": "C180F20Hf24Rh24", "electron_barrier_eV": 0.59, "hole_barrier_eV": 4.7, "interface_energy_J_per_m2": -4.6, "k_mesh": [6, 2, 1], "largest_force_eV_per_angstrom": 0.322, "relaxation_settled": false, "thickest_mixed_layer_angstrom": 0.0, "contact_atoms": 48, "contact_atoms_over_3.6_angstrom_from_the_semiconductors": 48, "structure_from_the_learned_potential": {"lattice_angstrom": [[0.0, 4.361, 0.0], [-12.589, 0.0, 0.0], [3.103, -0.006, 37.031]], "species": ["Hf", "Hf", "Hf", "Hf", "Rh", "Rh", "Rh", "Rh", "Rh", "Rh", "Rh", "Rh", "Hf", "Hf", "Hf", "Hf", "F", "F", "F", "F", "F", "F", "F", "F", "F", "F", "C", "C", "C", "C", "C", "C", "C", "C", "C", "C", "C", "C", "C", "C", "C", "C", "C", "C", "C", "C", "C", "C", "C", "C", "C", "C", "C", "C", "C", "C", "C", "C", "C", "C", "C", "C", "C", "C", "C", "C", "C", "C", "C", "C", "C", "C", "C", "C", "C", "C", "C", "C", "C", "C", "C", "C", "C", "C", "C", "C", "C", "C", "C", "C", "C", "C", "C", "C", "C", "C", "C", "C", "C", "C", "C", "C", "C", "C", "C", "C", "C", "C", "C", "C", "C", "C", "C", "C", "C", "C", "C", "C", "C", "C", "C", "C", "C", "C", "C", "C", "C", "C", "C", "C", "C", "C", "C", "C", "C", "C", "C", "C", "C", "C", "C", "C", "C", "C", "C", "C", "C", "C", "C", "C", "C", "C", "C", "C", "C", "C", "C", "C", "C", "C", "C", "C", "C", "C", "C", "C", "C", "C", "C", "C", "C", "C", "C", "C", "C", "C", "C", "C", "C", "C", "C", "C", "C", "C", "C", "C", "C", "C", "C", "C", "C", "C", "C", "C", "C", "C", "C", "C", "C", "C", "C", "C", "C", "C", "C", "C", "F", "F", "F", "F", "F", "F", "F", "F", "F", "F", "Hf", "Hf", "Hf", "Hf", "Rh", "Rh", "Rh", "Rh", "Rh", "Rh", "Rh", "Rh", "Hf", "Hf", "Hf", "Hf", "Hf", "Rh", "Hf", "Rh", "Hf", "Rh", "Hf", "Rh", "Hf", "Rh", "Hf", "Rh", "Hf", "Rh", "Hf", "Rh"], "cartesian_positions_angstrom": [[-10.06, 0.748, -14.883], [-0.628, 0.748, -14.865], [-6.903, 0.748, -14.853], [-3.76, 0.748, -14.827], [-11.641, 2.927, -14.678], [-5.335, 2.927, -14.65], [-8.484, 2.927, -14.676], [-2.196, 2.927, -14.635], [-11.628, 0.748, -12.737], [-8.482, 0.748, -12.733], [-2.184, 0.748, -12.703], [-5.333, 0.747, -12.706], [-10.055, 2.924, -12.258], [-0.602, 2.925, -12.222], [-6.917, 2.924, -12.218], [-3.76, 2.924, -12.153], [-10.069, 2.904, -9.889], [-0.003, 2.915, -9.884], [-7.547, 2.906, -9.883], [-2.52, 2.93, -9.866], [-5.033, 2.916, -9.866], [-1.266, 0.709, -9.846], [-3.767, 0.715, -9.845], [-8.805, 0.741, -9.846], [-6.302, 0.73, -9.846], [-11.336, 0.739, -9.843], [-8.811, 0.732, -8.454], [-1.264, 0.726, -8.453], [-11.335, 0.731, -8.454], [-3.775, 0.729, -8.447], [-6.296, 0.73, -8.453], [-10.072, 2.907, -8.449], [-7.549, 2.91, -8.446], [-0.006, 2.907, -8.448], [-2.525, 2.908, -8.441], [-5.033, 2.906, -8.441], [-8.813, 3.638, -7.978], [-11.333, 3.637, -7.98], [-1.263, 3.635, -7.975], [-10.074, 1.451, -7.972], [-7.552, 1.455, -7.971], [-5.035, 1.452, -7.964], [-12.595, 1.453, -7.97], [-6.291, 3.639, -7.973], [-3.779, 3.637, -7.969], [-2.518, 1.454, -7.962], [-11.332, 3.632, -6.421], [-8.811, 3.632, -6.421], [-1.259, 3.631, -6.418], [-10.071, 1.455, -6.42], [-5.035, 1.456, -6.413], [-7.553, 1.457, -6.419], [-0.002, 1.454, -6.417], [-3.777, 3.635, -6.416], [-2.517, 1.453, -6.412], [-6.297, 3.632, -6.417], [-12.59, 4.36, -5.909], [-10.072, 4.359, -5.914], [-7.555, 0.002, -5.911], [-11.33, 2.179, -5.907], [-2.518, 4.36, -5.905], [-5.037, 4.361, -5.908], [-8.813, 2.181, -5.907], [-3.775, 2.182, -5.904], [-1.26, 2.18, -5.904], [-6.297, 2.181, -5.904], [-7.554, 4.359, -4.366], [-5.037, 4.36, -4.363], [-12.588, 4.359, -4.364], [-2.517, 0.002, -4.361], [-3.776, 2.183, -4.362], [-10.07, 0.0, -4.366], [-11.331, 2.181, -4.363], [-8.81, 2.182, -4.363], [-1.26, 2.18, -4.362], [-6.295, 2.18, -4.362], [-3.778, 0.728, -3.852], [-5.036, 2.907, -3.851], [-1.258, 0.726, -3.853], [-2.517, 2.909, -3.852], [-11.33, 0.726, -3.854], [-0.0, 2.906, -3.852], [-8.812, 0.728, -3.855], [-10.071, 2.907, -3.854], [-6.295, 0.726, -3.852], [-7.553, 2.909, -3.85], [-3.777, 0.727, -2.313], [-5.036, 2.907, -2.313], [-1.259, 0.727, -2.313], [-2.518, 2.907, -2.313], [-11.33, 0.727, -2.313], [0.0, 2.907, -2.313], [-8.812, 0.727, -2.313], [-10.071, 2.907, -2.313], [-6.294, 0.727, -2.313], [-7.553, 2.907, -2.313], [-2.518, 1.454, -1.799], [-3.777, 3.634, -1.799], [0.0, 1.454, -1.799], [-1.259, 3.634, -1.799], [-10.071, 1.454, -1.799], [-11.33, 3.634, -1.799], [-7.553, 1.454, -1.799], [-8.812, 3.634, -1.799], [-5.036, 1.454, -1.799], [-6.294, 3.634, -1.799], [-2.518, 1.454, -0.257], [-3.777, 3.634, -0.257], [0.0, 1.454, -0.257], [-1.259, 3.634, -0.257], [-10.071, 1.454, -0.257], [-11.33, 3.634, -0.257], [-7.553, 1.454, -0.257], [-8.812, 3.634, -0.257], [-5.036, 1.454, -0.257], [-6.294, 3.634, -0.257], [-1.259, 2.18, 0.257], [-2.518, 4.361, 0.257], [-11.33, 2.18, 0.257], [0.0, 4.361, 0.257], [-8.812, 2.18, 0.257], [-10.071, 4.361, 0.257], [-6.294, 2.18, 0.257], [-7.553, 4.361, 0.257], [-3.777, 2.18, 0.257], [-5.036, 4.361, 0.257], [-1.259, 2.18, 1.799], [-2.518, 4.361, 1.799], [-11.33, 2.18, 1.799], [0.0, 4.361, 1.799], [-8.812, 2.18, 1.799], [-10.071, 4.361, 1.799], [-6.294, 2.18, 1.799], [-7.553, 4.361, 1.799], [-3.777, 2.18, 1.799], [-5.036, 4.361, 1.799], [0.0, 2.907, 2.313], [-1.259, 0.727, 2.313], [-10.071, 2.907, 2.313], [-11.33, 0.727, 2.313], [-7.553, 2.907, 2.313], [-8.812, 0.727, 2.313], [-5.036, 2.907, 2.313], [-6.294, 0.727, 2.313], [-2.518, 2.907, 2.313], [-3.777, 0.727, 2.313], [-0.0, 2.907, 3.852], [-1.26, 0.727, 3.853], [-10.07, 2.908, 3.852], [-11.329, 0.728, 3.851], [-7.554, 2.908, 3.853], [-8.811, 0.727, 3.851], [-5.035, 2.906, 3.856], [-6.296, 0.727, 3.854], [-2.52, 2.905, 3.855], [-3.777, 0.726, 3.852], [-11.33, 3.635, 4.361], [-0.001, 1.452, 4.36], [-2.519, 1.452, 4.366], [-5.037, 1.452, 4.365], [-10.069, 1.454, 4.361], [-8.812, 3.635, 4.361], [-7.554, 1.454, 4.362], [-6.294, 3.635, 4.362], [-1.261, 3.633, 4.363], [-3.776, 3.633, 4.365], [-10.073, 1.454, 5.904], [-5.037, 1.452, 5.908], [-7.553, 1.453, 5.904], [-12.588, 1.454, 5.903], [-11.331, 3.636, 5.907], [-8.812, 3.636, 5.904], [-2.518, 1.453, 5.91], [-6.294, 3.633, 5.908], [-3.777, 3.632, 5.912], [-1.259, 3.633, 5.91], [-10.071, 0.0, 6.413], [-11.33, 2.181, 6.414], [-7.552, 0.001, 6.417], [-1.258, 2.176, 6.419], [-5.036, 4.362, 6.422], [-8.812, 2.181, 6.413], [-6.296, 2.178, 6.418], [-0.0, 4.362, 6.416], [-2.517, 0.002, 6.421], [-3.778, 2.175, 6.417], [-11.326, 2.186, 7.962], [-1.259, 2.18, 7.972], [-6.298, 2.179, 7.97], [-8.811, 2.182, 7.964], [-7.556, 4.359, 7.972], [-10.072, 0.0, 7.965], [-3.775, 2.182, 7.969], [-5.036, 4.357, 7.98], [-12.584, 4.357, 7.972], [-2.516, 4.362, 7.978], [-8.816, 0.728, 8.44], [-11.326, 0.732, 8.439], [-6.299, 0.725, 8.445], [-1.251, 0.725, 8.445], [0.002, 2.903, 8.449], [-3.776, 0.727, 8.447], [-10.068, 2.908, 8.447], [-7.554, 2.908, 8.451], [-5.036, 2.903, 8.452], [-2.516, 2.908, 8.452], [-0.004, 2.897, 9.841], [-2.512, 2.903, 9.841], [-7.554, 2.91, 9.844], [-5.033, 2.899, 9.842], [-10.056, 2.91, 9.845], [-8.814, 0.727, 9.865], [-11.322, 0.735, 9.868], [-6.294, 0.728, 9.881], [-1.248, 0.731, 9.883], [-3.78, 0.731, 9.887], [-10.086, 0.723, 12.145], [-6.928, 0.724, 12.208], [-0.652, 0.725, 12.21], [-3.789, 0.726, 12.248], [-8.508, 2.902, 12.701], [-11.658, 2.903, 12.706], [-2.214, 2.906, 12.727], [-5.359, 2.905, 12.728], [-2.213, 0.726, 14.673], [-8.512, 0.724, 14.651], [-11.656, 0.725, 14.661], [-5.366, 0.725, 14.68], [-10.082, 2.909, 14.82], [-6.943, 2.909, 14.848], [-0.636, 2.91, 14.855], [-3.787, 2.91, 14.877], [-6.94, 0.748, 17.217], [-5.364, 2.932, 17.441], [-10.088, 0.748, 17.203], [-8.517, 2.932, 17.434], [-0.646, 0.748, 17.23], [-11.661, 2.932, 17.434], [-3.787, 0.748, 17.241], [-2.214, 2.932, 17.465], [-6.943, 2.931, 19.787], [-5.365, 0.752, 19.578], [-10.089, 2.931, 19.795], [-8.517, 0.752, 19.564], [-0.635, 2.93, 19.824], [-11.656, 0.752, 19.556], [-3.788, 2.93, 19.812], [-2.209, 0.752, 19.594]]}, "structure_relaxed_in_r2scan": {"lattice_angstrom": [[0.0, 4.361, 0.0], [-12.589, 0.0, 0.0], [1.701, 0.013, 39.344]], "species": ["Hf", "Hf", "Hf", "Hf", "Rh", "Rh", "Rh", "Rh", "Rh", "Rh", "Rh", "Rh", "Hf", "Hf", "Hf", "Hf", "F", "F", "F", "F", "F", "F", "F", "F", "F", "F", "C", "C", "C", "C", "C", "C", "C", "C", "C", "C", "C", "C", "C", "C", "C", "C", "C", "C", "C", "C", "C", "C", "C", "C", "C", "C", "C", "C", "C", "C", "C", "C", "C", "C", "C", "C", "C", "C", "C", "C", "C", "C", "C", "C", "C", "C", "C", "C", "C", "C", "C", "C", "C", "C", "C", "C", "C", "C", "C", "C", "C", "C", "C", "C", "C", "C", "C", "C", "C", "C", "C", "C", "C", "C", "C", "C", "C", "C", "C", "C", "C", "C", "C", "C", "C", "C", "C", "C", "C", "C", "C", "C", "C", "C", "C", "C", "C", "C", "C", "C", "C", "C", "C", "C", "C", "C", "C", "C", "C", "C", "C", "C", "C", "C", "C", "C", "C", "C", "C", "C", "C", "C", "C", "C", "C", "C", "C", "C", "C", "C", "C", "C", "C", "C", "C", "C", "C", "C", "C", "C", "C", "C", "C", "C", "C", "C", "C", "C", "C", "C", "C", "C", "C", "C", "C", "C", "C", "C", "C", "C", "C", "C", "C", "C", "C", "C", "C", "C", "C", "C", "C", "C", "C", "C", "C", "C", "C", "C", "C", "C", "F", "F", "F", "F", "F", "F", "F", "F", "F", "F", "Hf", "Hf", "Hf", "Hf", "Rh", "Rh", "Rh", "Rh", "Rh", "Rh", "Rh", "Rh", "Hf", "Hf", "Hf", "Hf", "Hf", "Rh", "Hf", "Rh", "Hf", "Rh", "Hf", "Rh", "Hf", "Rh", "Hf", "Rh", "Hf", "Rh", "Hf", "Rh"], "cartesian_positions_angstrom": [[-10.139, 0.733, -16.122], [-0.7, 0.733, -16.134], [-6.994, 0.733, -16.027], [-3.85, 0.733, -16.109], [-11.714, 2.913, -15.717], [-5.409, 2.913, -15.64], [-8.58, 2.913, -15.647], [-2.274, 2.913, -15.711], [-11.716, 0.733, -13.77], [-8.574, 0.733, -13.719], [-2.269, 0.733, -13.765], [-5.413, 0.733, -13.713], [-10.15, 2.913, -13.458], [-0.698, 2.913, -13.488], [-6.994, 2.913, -13.408], [-3.836, 2.913, -13.45], [-10.061, 2.926, -9.837], [-0.004, 2.924, -9.831], [-7.567, 2.902, -9.83], [-2.527, 2.905, -9.831], [-5.018, 2.917, -9.831], [-1.263, 0.722, -9.834], [-3.774, 0.737, -9.832], [-8.827, 0.732, -9.838], [-6.287, 0.728, -9.832], [-11.325, 0.734, -9.838], [-8.814, 0.729, -8.476], [-1.26, 0.726, -8.475], [-11.332, 0.728, -8.476], [-3.777, 0.724, -8.473], [-6.291, 0.724, -8.472], [-10.067, 2.913, -8.473], [-7.554, 2.909, -8.469], [-0.006, 2.91, -8.47], [-2.522, 2.906, -8.47], [-5.034, 2.91, -8.47], [-8.811, 3.638, -7.965], [-11.332, 3.635, -7.969], [-1.263, 3.634, -7.966], [-10.075, 1.458, -7.973], [-7.553, 1.451, -7.973], [-5.033, 1.454, -7.971], [-12.591, 1.457, -7.971], [-6.294, 3.632, -7.967], [-3.777, 3.634, -7.966], [-2.515, 1.451, -7.968], [-11.332, 3.632, -6.422], [-8.812, 3.635, -6.419], [-1.26, 3.634, -6.42], [-10.074, 1.454, -6.424], [-5.036, 1.452, -6.425], [-7.553, 1.453, -6.426], [-0.002, 1.451, -6.423], [-3.776, 3.635, -6.42], [-2.517, 1.457, -6.42], [-6.294, 3.634, -6.422], [-12.59, 4.359, -5.906], [-10.074, 4.361, -5.909], [-7.551, -0.001, -5.91], [-11.332, 2.182, -5.91], [-2.517, 4.362, -5.908], [-5.037, 4.359, -5.909], [-8.811, 2.179, -5.912], [-3.78, 2.179, -5.91], [-1.258, 2.183, -5.908], [-6.294, 2.178, -5.911], [-7.553, 4.363, -4.369], [-5.033, 4.364, -4.37], [-12.59, 4.358, -4.365], [-2.516, -0.002, -4.368], [-3.776, 2.18, -4.37], [-10.073, -0.004, -4.368], [-11.331, 2.175, -4.369], [-8.814, 2.175, -4.37], [-1.256, 2.177, -4.367], [-6.294, 2.182, -4.37], [-3.774, 0.726, -3.854], [-5.035, 2.909, -3.857], [-1.26, 0.724, -3.854], [-2.516, 2.905, -3.856], [-11.331, 0.723, -3.855], [0.001, 2.906, -3.855], [-8.815, 0.722, -3.854], [-10.071, 2.904, -3.855], [-6.293, 0.728, -3.854], [-7.555, 2.907, -3.858], [-3.777, 0.727, -2.313], [-5.036, 2.907, -2.313], [-1.259, 0.727, -2.313], [-2.518, 2.907, -2.313], [-11.33, 0.727, -2.313], [0.0, 2.907, -2.313], [-8.812, 0.727, -2.313], [-10.071, 2.907, -2.313], [-6.294, 0.727, -2.313], [-7.553, 2.907, -2.313], [-2.518, 1.454, -1.799], [-3.777, 3.634, -1.799], [0.0, 1.454, -1.799], [-1.259, 3.634, -1.799], [-10.071, 1.454, -1.799], [-11.33, 3.634, -1.799], [-7.553, 1.454, -1.799], [-8.812, 3.634, -1.799], [-5.036, 1.454, -1.799], [-6.294, 3.634, -1.799], [-2.518, 1.454, -0.257], [-3.777, 3.634, -0.257], [0.0, 1.454, -0.257], [-1.259, 3.634, -0.257], [-10.071, 1.454, -0.257], [-11.33, 3.634, -0.257], [-7.553, 1.454, -0.257], [-8.812, 3.634, -0.257], [-5.036, 1.454, -0.257], [-6.294, 3.634, -0.257], [-1.259, 2.18, 0.257], [-2.518, 4.361, 0.257], [-11.33, 2.18, 0.257], [0.0, 4.361, 0.257], [-8.812, 2.18, 0.257], [-10.071, 4.361, 0.257], [-6.294, 2.18, 0.257], [-7.553, 4.361, 0.257], [-3.777, 2.18, 0.257], [-5.036, 4.361, 0.257], [-1.259, 2.18, 1.799], [-2.518, 4.361, 1.799], [-11.33, 2.18, 1.799], [0.0, 4.361, 1.799], [-8.812, 2.18, 1.799], [-10.071, 4.361, 1.799], [-6.294, 2.18, 1.799], [-7.553, 4.361, 1.799], [-3.777, 2.18, 1.799], [-5.036, 4.361, 1.799], [0.0, 2.907, 2.313], [-1.259, 0.727, 2.313], [-10.071, 2.907, 2.313], [-11.33, 0.727, 2.313], [-7.553, 2.907, 2.313], [-8.812, 0.727, 2.313], [-5.036, 2.907, 2.313], [-6.294, 0.727, 2.313], [-2.518, 2.907, 2.313], [-3.777, 0.727, 2.313], [0.002, 2.907, 3.853], [-1.258, 0.725, 3.856], [-10.07, 2.908, 3.852], [-11.329, 0.722, 3.854], [-7.552, 2.911, 3.852], [-8.812, 0.727, 3.854], [-5.039, 2.906, 3.853], [-6.297, 0.73, 3.854], [-2.517, 2.907, 3.854], [-3.777, 0.721, 3.855], [-11.328, 3.632, 4.373], [0.003, 1.454, 4.368], [-2.518, 1.452, 4.369], [-5.035, 1.454, 4.37], [-10.072, 1.453, 4.366], [-8.812, 3.634, 4.364], [-7.555, 1.458, 4.369], [-6.294, 3.637, 4.366], [-1.258, 3.632, 4.366], [-3.778, 3.628, 4.367], [-10.072, 1.455, 5.906], [-5.036, 1.45, 5.91], [-7.556, 1.456, 5.909], [-12.588, 1.45, 5.91], [-11.329, 3.631, 5.913], [-8.814, 3.637, 5.903], [-2.516, 1.454, 5.91], [-6.293, 3.637, 5.905], [-3.778, 3.634, 5.907], [-1.259, 3.632, 5.907], [-10.071, 0.002, 6.416], [-11.33, 2.177, 6.425], [-7.554, 0.002, 6.415], [-1.258, 2.18, 6.422], [-5.036, 4.36, 6.424], [-8.814, 2.184, 6.417], [-6.295, 2.182, 6.417], [-0.0, 4.359, 6.42], [-2.518, 0.0, 6.416], [-3.776, 2.18, 6.418], [-11.334, 2.179, 7.972], [-1.254, 2.179, 7.972], [-6.294, 2.178, 7.967], [-8.814, 2.183, 7.967], [-7.554, 4.363, 7.964], [-10.078, 0.001, 7.962], [-3.774, 2.181, 7.968], [-5.03, 4.361, 7.971], [-12.588, 4.36, 7.967], [-2.514, 4.361, 7.965], [-8.818, 0.726, 8.463], [-11.332, 0.727, 8.476], [-6.294, 0.726, 8.468], [-1.257, 0.726, 8.472], [0.002, 2.91, 8.477], [-3.77, 0.728, 8.47], [-10.075, 2.909, 8.468], [-7.552, 2.909, 8.467], [-5.035, 2.905, 8.472], [-2.516, 2.908, 8.473], [-0.001, 2.914, 9.836], [-2.517, 2.903, 9.834], [-7.551, 2.916, 9.827], [-5.038, 2.902, 9.832], [-10.079, 2.926, 9.823], [-8.817, 0.723, 9.822], [-11.341, 0.729, 9.835], [-6.298, 0.724, 9.827], [-1.27, 0.738, 9.83], [-3.765, 0.734, 9.829], [-10.026, 0.746, 13.367], [-6.877, 0.746, 13.251], [-0.593, 0.746, 13.369], [-3.74, 0.746, 13.246], [-8.449, 2.926, 13.718], [-11.603, 2.926, 13.728], [-2.169, 2.926, 13.712], [-5.307, 2.926, 13.536], [-2.17, 0.745, 15.877], [-8.445, 0.746, 15.878], [-11.603, 0.746, 15.856], [-5.308, 0.745, 15.468], [-10.002, 2.926, 15.86], [-6.81, 2.926, 15.842], [-0.619, 2.926, 15.861], [-3.805, 2.926, 15.838], [-6.8, 0.745, 18.265], [-5.299, 2.926, 18.606], [-9.997, 0.745, 18.272], [-8.429, 2.926, 18.234], [-0.614, 0.745, 18.276], [-11.599, 2.926, 18.208], [-3.798, 0.745, 18.278], [-2.178, 2.926, 18.246], [-6.878, 2.926, 20.999], [-5.302, 0.745, 20.584], [-10.017, 2.926, 20.941], [-8.434, 0.745, 20.409], [-0.584, 2.926, 20.948], [-11.595, 0.745, 20.399], [-3.724, 2.926, 21.012], [-2.167, 0.746, 20.423]]}}, {"contact_face": "(111)", "contact_strains_percent": [-5.2, -5.2], "area_angstrom2": 32.9, "formula": "C108F12Hf14Rh12", "electron_barrier_eV": 0.23, "hole_barrier_eV": 5.07, "interface_energy_J_per_m2": -3.86, "k_mesh": [6, 4, 1], "largest_force_eV_per_angstrom": 0.11, "relaxation_settled": true, "thickest_mixed_layer_angstrom": 0.0, "contact_atoms": 26, "contact_atoms_over_3.6_angstrom_from_the_semiconductors": 26, "structure_from_the_learned_potential": {"lattice_angstrom": [[0.0, 4.361, 0.0], [-7.553, 0.0, 0.0], [2.49, -0.036, 35.869]], "species": ["Rh", "Rh", "Hf", "Hf", "Rh", "Rh", "Hf", "Hf", "F", "F", "F", "F", "F", "F", "C", "C", "C", "C", "C", "C", "C", "C", "C", "C", "C", "C", "C", "C", "C", "C", "C", "C", "C", "C", "C", "C", "C", "C", "C", "C", "C", "C", "C", "C", "C", "C", "C", "C", "C", "C", "C", "C", "C", "C", "C", "C", "C", "C", "C", "C", "C", "C", "C", "C", "C", "C", "C", "C", "C", "C", "C", "C", "C", "C", "C", "C", "C", "C", "C", "C", "C", "C", "C", "C", "C", "C", "C", "C", "C", "C", "C", "C", "C", "C", "C", "C", "C", "C", "C", "C", "C", "C", "C", "C", "C", "C", "C", "C", "C", "C", "C", "C", "C", "C", "C", "C", "C", "C", "C", "C", "C", "C", "F", "F", "F", "F", "F", "F", "Hf", "Hf", "Rh", "Rh", "Hf", "Hf", "Rh", "Rh", "Hf", "Hf", "Rh", "Rh", "Hf", "Hf", "Rh", "Rh", "Hf", "Hf"], "cartesian_positions_angstrom": [[-1.245, 3.651, -14.869], [-5.022, 1.471, -14.869], [-2.504, 1.472, -13.833], [-6.28, 3.653, -13.832], [-3.762, 3.655, -13.045], [0.014, 1.474, -13.045], [-5.028, 1.471, -11.885], [-1.252, 3.651, -11.885], [-6.291, 0.732, -9.872], [-2.52, 2.908, -9.875], [-5.037, 2.914, -9.876], [-1.257, 0.724, -9.872], [-3.778, 0.732, -9.871], [-7.556, 2.906, -9.874], [-6.291, 0.727, -8.448], [-5.041, 2.903, -8.448], [-1.264, 0.723, -8.446], [-2.515, 2.91, -8.446], [-7.558, 2.911, -8.446], [-3.781, 0.734, -8.445], [-7.555, 1.453, -7.984], [-3.78, 3.637, -7.983], [-6.296, 3.636, -7.972], [-1.26, 3.635, -7.971], [-2.52, 1.454, -7.974], [-5.039, 1.453, -7.974], [-7.552, 1.452, -6.422], [-3.776, 3.631, -6.422], [-6.295, 3.632, -6.414], [-1.257, 3.631, -6.416], [-2.516, 1.452, -6.417], [-5.036, 1.451, -6.417], [-1.257, 2.178, -5.908], [-7.553, 4.359, -5.907], [-6.294, 2.177, -5.908], [-2.518, 4.359, -5.91], [-5.032, 4.36, -5.909], [-3.776, 2.179, -5.911], [-1.256, 2.178, -4.364], [-6.292, 2.178, -4.366], [-7.549, 4.359, -4.364], [-2.515, -0.0, -4.366], [-5.034, 4.359, -4.364], [-3.773, 2.178, -4.365], [-3.774, 0.723, -3.853], [-5.034, 2.904, -3.854], [-1.256, 0.724, -3.854], [-2.514, 2.906, -3.855], [-6.294, 0.726, -3.853], [-7.552, 2.905, -3.855], [-3.777, 0.727, -2.313], [-5.036, 2.907, -2.313], [-1.259, 0.727, -2.313], [-2.518, 2.907, -2.313], [-6.294, 0.727, -2.313], [-7.553, 2.907, -2.313], [-2.518, 1.454, -1.799], [-3.777, 3.634, -1.799], [0.0, 1.454, -1.799], [-1.259, 3.634, -1.799], [-5.036, 1.454, -1.799], [-6.294, 3.634, -1.799], [-2.518, 1.454, -0.257], [-3.777, 3.634, -0.257], [0.0, 1.454, -0.257], [-1.259, 3.634, -0.257], [-5.036, 1.454, -0.257], [-6.294, 3.634, -0.257], [-1.259, 2.18, 0.257], [-2.518, 4.361, 0.257], [-6.294, 2.18, 0.257], [0.0, 4.361, 0.257], [-3.777, 2.18, 0.257], [-5.036, 4.361, 0.257], [-1.259, 2.18, 1.799], [-2.518, 4.361, 1.799], [-6.294, 2.18, 1.799], [0.0, 4.361, 1.799], [-3.777, 2.18, 1.799], [-5.036, 4.361, 1.799], [0.0, 2.907, 2.313], [-1.259, 0.727, 2.313], [-5.036, 2.907, 2.313], [-6.294, 0.727, 2.313], [-2.518, 2.907, 2.313], [-3.777, 0.727, 2.313], [0.001, 2.906, 3.853], [-1.258, 0.727, 3.856], [-5.035, 2.908, 3.853], [-6.294, 0.727, 3.855], [-2.516, 2.904, 3.853], [-3.774, 0.728, 3.855], [-7.55, 1.455, 4.364], [-5.035, 1.454, 4.361], [-1.257, 3.632, 4.363], [-2.515, 1.453, 4.364], [-3.774, 3.633, 4.363], [-6.294, 3.634, 4.364], [-6.293, 3.632, 5.907], [-7.553, 1.453, 5.908], [-2.516, 1.452, 5.906], [-3.776, 3.631, 5.909], [-1.258, 3.632, 5.909], [-5.032, 1.452, 5.909], [-6.294, 2.179, 6.418], [-3.773, 2.178, 6.419], [-2.517, -0.002, 6.414], [-5.034, -0.002, 6.415], [-1.256, 2.179, 6.42], [-7.551, -0.001, 6.417], [-2.514, 0.001, 7.971], [-7.551, 0.003, 7.975], [-5.036, 0.0, 7.972], [-6.291, 2.18, 7.973], [-3.777, 2.182, 7.975], [-1.257, 2.179, 7.976], [-6.291, 0.724, 8.444], [-1.261, 0.729, 8.445], [-3.772, 0.731, 8.442], [-7.548, 2.91, 8.44], [-2.516, 2.904, 8.444], [-5.039, 2.909, 8.443], [-3.773, 0.739, 9.871], [-2.514, 2.908, 9.871], [-5.032, 2.906, 9.868], [0.001, 2.909, 9.871], [-6.287, 0.729, 9.869], [-1.252, 0.725, 9.87], [-6.303, 3.626, 11.888], [-2.526, 1.445, 11.888], [-7.558, 1.451, 13.051], [-3.782, 3.632, 13.051], [-1.263, 3.628, 13.84], [-5.04, 1.448, 13.839], [-2.524, 1.446, 14.87], [-6.3, 3.627, 14.87], [-7.56, 1.445, 15.906], [-3.783, 3.625, 15.906], [-1.265, 3.623, 16.772], [-5.042, 1.443, 16.769], [-6.303, 3.621, 17.937], [-2.529, 1.44, 17.938], [-7.567, 1.435, 19.104], [-3.79, 3.615, 19.106], [-5.048, 1.436, 19.97], [-1.271, 3.616, 19.97]]}, "structure_relaxed_in_r2scan": {"lattice_angstrom": [[0.0, 4.361, 0.0], [-7.553, 0.0, 0.0], [2.597, 0.03, 37.825]], "species": ["Rh", "Rh", "Hf", "Hf", "Rh", "Rh", "Hf", "Hf", "F", "F", "F", "F", "F", "F", "C", "C", "C", "C", "C", "C", "C", "C", "C", "C", "C", "C", "C", "C", "C", "C", "C", "C", "C", "C", "C", "C", "C", "C", "C", "C", "C", "C", "C", "C", "C", "C", "C", "C", "C", "C", "C", "C", "C", "C", "C", "C", "C", "C", "C", "C", "C", "C", "C", "C", "C", "C", "C", "C", "C", "C", "C", "C", "C", "C", "C", "C", "C", "C", "C", "C", "C", "C", "C", "C", "C", "C", "C", "C", "C", "C", "C", "C", "C", "C", "C", "C", "C", "C", "C", "C", "C", "C", "C", "C", "C", "C", "C", "C", "C", "C", "C", "C", "C", "C", "C", "C", "C", "C", "C", "C", "C", "C", "F", "F", "F", "F", "F", "F", "Hf", "Hf", "Rh", "Rh", "Hf", "Hf", "Rh", "Rh", "Hf", "Hf", "Rh", "Rh", "Hf", "Hf", "Rh", "Rh", "Hf", "Hf"], "cartesian_positions_angstrom": [[-1.26, 3.597, -15.838], [-5.037, 1.416, -15.839], [-2.504, 1.417, -14.917], [-6.281, 3.597, -14.921], [-3.761, 3.597, -14.044], [0.016, 1.417, -14.045], [-5.012, 1.419, -13.016], [-1.232, 3.598, -13.016], [-6.295, 0.717, -9.84], [-2.517, 2.906, -9.838], [-5.03, 2.908, -9.84], [-1.263, 0.724, -9.841], [-3.782, 0.718, -9.842], [-7.544, 2.907, -9.839], [-6.294, 0.722, -8.472], [-5.034, 2.903, -8.472], [-1.26, 0.72, -8.472], [-2.517, 2.902, -8.47], [-7.553, 2.904, -8.47], [-3.777, 0.722, -8.473], [-7.554, 1.448, -7.973], [-3.776, 3.63, -7.97], [-6.293, 3.631, -7.97], [-1.259, 3.63, -7.971], [-2.517, 1.448, -7.971], [-5.036, 1.449, -7.973], [-7.552, 1.452, -6.423], [-3.778, 3.63, -6.421], [-6.294, 3.632, -6.421], [-1.261, 3.631, -6.422], [-2.518, 1.451, -6.422], [-5.035, 1.451, -6.424], [-1.259, 2.178, -5.91], [-7.555, 4.358, -5.91], [-6.293, 2.178, -5.909], [-2.52, 4.358, -5.909], [-5.036, 4.36, -5.908], [-3.777, 2.177, -5.909], [-1.258, 2.179, -4.368], [-6.293, 2.179, -4.368], [-7.553, 4.359, -4.367], [-2.519, -0.002, -4.367], [-5.035, 4.358, -4.366], [-3.777, 2.178, -4.368], [-3.777, 0.726, -3.853], [-5.034, 2.905, -3.854], [-1.26, 0.726, -3.855], [-2.518, 2.905, -3.855], [-6.294, 0.726, -3.854], [-7.552, 2.905, -3.855], [-3.777, 0.727, -2.313], [-5.036, 2.907, -2.313], [-1.259, 0.727, -2.313], [-2.518, 2.907, -2.313], [-6.294, 0.727, -2.313], [-7.553, 2.907, -2.313], [-2.518, 1.454, -1.799], [-3.777, 3.634, -1.799], [0.0, 1.454, -1.799], [-1.259, 3.634, -1.799], [-5.036, 1.454, -1.799], [-6.294, 3.634, -1.799], [-2.518, 1.454, -0.257], [-3.777, 3.634, -0.257], [0.0, 1.454, -0.257], [-1.259, 3.634, -0.257], [-5.036, 1.454, -0.257], [-6.294, 3.634, -0.257], [-1.259, 2.18, 0.257], [-2.518, 4.361, 0.257], [-6.294, 2.18, 0.257], [0.0, 4.361, 0.257], [-3.777, 2.18, 0.257], [-5.036, 4.361, 0.257], [-1.259, 2.18, 1.799], [-2.518, 4.361, 1.799], [-6.294, 2.18, 1.799], [0.0, 4.361, 1.799], [-3.777, 2.18, 1.799], [-5.036, 4.361, 1.799], [0.0, 2.907, 2.313], [-1.259, 0.727, 2.313], [-5.036, 2.907, 2.313], [-6.294, 0.727, 2.313], [-2.518, 2.907, 2.313], [-3.777, 0.727, 2.313], [-0.002, 2.911, 3.854], [-1.26, 0.731, 3.853], [-5.036, 2.91, 3.853], [-6.295, 0.732, 3.855], [-2.519, 2.91, 3.854], [-3.777, 0.73, 3.855], [-7.556, 1.458, 4.365], [-5.036, 1.458, 4.367], [-1.261, 3.639, 4.365], [-2.518, 1.458, 4.368], [-3.778, 3.637, 4.368], [-6.295, 3.638, 4.367], [-6.296, 3.64, 5.91], [-7.555, 1.458, 5.907], [-2.52, 1.459, 5.91], [-3.78, 3.639, 5.909], [-1.261, 3.639, 5.908], [-5.036, 1.459, 5.908], [-6.295, 2.186, 6.42], [-3.778, 2.186, 6.42], [-2.521, 0.006, 6.42], [-5.037, 0.007, 6.419], [-1.26, 2.186, 6.423], [-7.554, 0.005, 6.422], [-2.519, 0.006, 7.97], [-7.555, 0.006, 7.973], [-5.035, 0.007, 7.969], [-6.295, 2.186, 7.971], [-3.778, 2.189, 7.969], [-1.26, 2.187, 7.973], [-6.294, 0.733, 8.466], [-1.261, 0.734, 8.469], [-3.777, 0.737, 8.467], [-7.553, 2.914, 8.469], [-2.519, 2.914, 8.469], [-5.037, 2.915, 8.464], [-3.784, 0.734, 9.845], [-2.524, 2.913, 9.843], [-5.028, 2.914, 9.84], [-0.002, 2.908, 9.843], [-6.293, 0.735, 9.84], [-1.256, 0.731, 9.843], [-6.376, 3.618, 12.7], [-2.602, 1.438, 12.702], [-7.625, 1.436, 13.739], [-3.849, 3.617, 13.741], [-1.328, 3.618, 14.611], [-5.105, 1.438, 14.614], [-2.573, 1.438, 15.539], [-6.349, 3.618, 15.54], [-7.601, 1.439, 16.747], [-3.825, 3.619, 16.75], [-1.315, 3.619, 17.347], [-5.092, 1.438, 17.352], [-6.286, 3.622, 18.761], [-2.501, 1.442, 18.761], [-7.472, 1.446, 20.179], [-3.696, 3.626, 20.174], [-4.963, 1.445, 20.77], [-1.187, 3.626, 20.773]]}}], "notes_on_the_results": {"notes": ["the relaxation of cells 1 and 2 stopped before it had settled, so those values aren't a fully relaxed interface's", "at electron barriers under 0.36 eV the Fermi level is inside r²SCAN's own conduction band, whose electrons may hold the barrier up", "the search could add or remove atoms at the chemical potentials given, as if from a reservoir, and the interface energy includes what that gained; had the two crystals been their only source, with pure elements left over, the same cells would give −4.11 J/m², or less if those elements reacted in turn"]}, "run_times": ["structure search with the learned potential PET-MAD, 4 runs (146 to 248 atoms): 1,236 to 1,939 s each on 16 vCPUs (AMD EPYC).", "r²SCAN relaxation in our DFT code, 3 runs (146 to 248 atoms): 710 to 1,883 s each on 16 vCPUs (AMD EPYC).", "r²SCAN single point in our DFT code, 3 runs (146 to 248 atoms): 563 to 968 s each on 16 vCPUs (AMD EPYC)."]}